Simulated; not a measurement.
{"formula": "Ni5RhTe12", "space_group": "C2/m", "property": "Bader charges", "method": {"name": "r²SCAN+rVV10, with Bader's analysis of the density", "program": "our DFT code", "known_error": "In our tests on over 100 crystals, our DFT code's and VASP's mean charges of an element differed by 0.01 e in the median, and by about 0.3 e at most, in perchlorates, where our DFT code's match a calculation with all the electrons."}, "notes": ["Sites are numbered by element in the order of the structure's list, and are given only where an element's atoms differ by 0.05 e or more.", "A Bader charge is not an oxidation state: in a salt it's usually smaller, and in an alloy it also counts how the atoms share the space.", "Our own script averages the atoms' charges, and gives any maximum of the density on a bond between two like atoms of a non-metal or metalloid to those atoms.", "Electrons between the atoms, as in an electride, count as an atom's unless the density has a maximum there.", "The values leave out spin–orbit coupling."], "structure": {"cell": {"a": 6.643, "b": 11.524, "c": 11.374, "beta": 101.39}, "sites": [["Ni", "2a", 0, 0, 0], ["Ni", "4g", 0, 0.333, 0], ["Ni", "4h", 0, 0.1668, 0.5], ["Rh", "2d", 0, 0.5, 0.5], ["Te", "4i", 0.1166, 0, 0.3816], ["Te", "4i", 0.295, 0, 0.8838], ["Te", "8j", 0.1309, 0.3284, 0.3813], ["Te", "8j", 0.2066, 0.1664, 0.1178]], "relaxed_in": "r²SCAN+rVV10", "starting_structure": "a calculated one from the Alexandria database"}, "values": {"mean_charges_e": {"Ni": 0.07, "Rh": -0.23, "Te": -0.01}, "charges_of_unlike_sites_e": {"Te1": 0.02, "Te2": -0.03, "Te3": 0.02, "Te4": -0.05}, "mean_basin_volumes_Å3": {"Ni": 12.3, "Rh": 17.7, "Te": 29.0}}, "ground_state": {"method": "r²SCAN+rVV10", "program": "our DFT code", "energy_above_hull_meV_per_atom": 10, "magnetic_order": "none"}, "run_times": {"this_property": ["Our DFT code, r²SCAN+rVV10 single point with Bader charges (18 atoms, 245 k-points): 34 s on 16 vCPUs (AMD EPYC)."]}}